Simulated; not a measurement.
{"formula": "SrMn5Cl12", "space_group": "C2/m", "property": "electric field gradients and quadrupole couplings", "method": {"name": "r²SCAN+U+rVV10 (U = 1.7 eV on Mn)", "program": "dft", "known_error": "In our tests on 74 crystals, none a known magnet or with a U, 83 quadrupole couplings lay typically 10% from the measured ones, but small ones can be far off, and in four salts with nearly degenerate d orbitals Fe's Mössbauer splittings were mostly 1.6 to 3 times too large."}, "notes": ["The gradients are for atoms at rest. Vzz is the tensor's principal value of largest size. A coupling is the size of eQVzz/h, for the isotope's tabulated quadrupole moment Q (Stone, IAEA, INDC(NDS)-0833, 2021). A site's number counts its element's sites in the structure's order.", "The gradients are those of the magnetic state, whose order, uneven filling of the orbitals or slight distortion can give a site a gradient or an asymmetry that the structure's symmetry forbids. Where it makes a site's atoms differ, the largest is given. An NQR line leaves out the hyperfine field of that order, which would split it.", "The remaining notes are on the crystal's structure and ground state.", "In our tests on five chlorides and bromides, the gap in r²SCAN with a U was up to 1.5 eV too narrow.", "r²SCAN+U+rVV10 can choose the wrong magnetic order, or give one to a crystal that really has none."], "caution": "Some of these results are doubtful; see the notes after them.", "structure": {"cell": {"a": 6.573, "b": 11.384, "c": 11.789, "beta": 100.71}, "sites": [["Sr", "2a", 0, 0, 0], ["Mn", "2d", 0, 0.5, 0.5], ["Mn", "4g", 0, 0.3333, 0], ["Mn", "4h", 0, 0.1666, 0.5], ["Cl", "4i", 0.1263, 0, 0.3821], ["Cl", "4i", 0.3285, 0, 0.8739], ["Cl", "8j", 0.1289, 0.3339, 0.3849], ["Cl", "8j", 0.2274, 0.1853, 0.1262]], "relaxed_in": "r²SCAN+U+rVV10 (U = 1.7 eV on Mn)", "starting_structure": "a calculated one from the Alexandria database"}, "values": {"sites": {"Sr": {"Vzz_1e21_V_per_m2": 2.71, "asymmetry": 0.01, "isotope": "87Sr", "quadrupole_coupling_size_MHz": 20.0, "highest_NQR_line_MHz": 3.33}, "Mn1": {"Vzz_1e21_V_per_m2": 1.59, "asymmetry": 0.34, "isotope": "55Mn", "quadrupole_coupling_size_MHz": 12.7, "highest_NQR_line_MHz": 3.73}, "Mn2": {"Vzz_1e21_V_per_m2": 0.01, "asymmetry": 0.82, "isotope": "55Mn", "quadrupole_coupling_size_MHz": 0.081, "highest_NQR_line_MHz": 0.022}, "Mn3": {"Vzz_1e21_V_per_m2": 1.53, "asymmetry": 0.21, "isotope": "55Mn", "quadrupole_coupling_size_MHz": 12.2, "highest_NQR_line_MHz": 3.64}, "Cl1": {"Vzz_1e21_V_per_m2": -3.05, "asymmetry": 0.02, "Vzz_axis": "at 59° to its shortest bond (to Mn)", "isotope": "35Cl", "quadrupole_coupling_size_MHz": 6.03, "highest_NQR_line_MHz": 3.02}, "Cl2": {"Vzz_1e21_V_per_m2": 3.45, "asymmetry": 0.96, "Vzz_axis": "along b", "isotope": "35Cl", "quadrupole_coupling_size_MHz": 6.81, "highest_NQR_line_MHz": 3.9}, "Cl3": {"Vzz_1e21_V_per_m2": -3.87, "asymmetry": 0.01, "Vzz_axis": "at 59° to its shortest bond (to Mn)", "isotope": "35Cl", "quadrupole_coupling_size_MHz": 7.64, "highest_NQR_line_MHz": 3.82}, "Cl4": {"Vzz_1e21_V_per_m2": 3.43, "asymmetry": 0.97, "isotope": "35Cl", "quadrupole_coupling_size_MHz": 6.78, "highest_NQR_line_MHz": 3.89}}}, "ground_state": {"method": "r²SCAN+U+rVV10", "program": "dft", "energy_above_hull_meV_per_atom": 36, "magnetic_order": "ferrimagnetic", "kind_of_order_is_decided_in_this_method": false}, "notes_on_the_results": {"notes": ["By Löwdin's projections, Cl2's p orbital along the axis of Vzz holds 1.83 electrons, and the two across it 1.87 each on average; Cl3's p orbital along the axis of Vzz holds 1.90 electrons, and the two across it 1.86 each on average; Cl4's p orbital along the axis of Vzz holds 1.83 electrons, and the two across it 1.87 each on average. These counts move charge from anions to cations, so they compare only between sites with like neighbours, and to about 0.03 electron. In our tests an imbalance of under 0.2 electron followed the gradient poorly.", "Where the asymmetry is near 1, Vzz's sign and axis say little.", "The remaining notes are on the crystal's structure and ground state.", "The magnetic order is undecided, since the lowest states are too close to rank with confidence."]}, "run_times": {"this_property": ["r²SCAN+U+rVV10 single point with electric field gradients (18 atoms, 96 k-points, spin-polarised): 52 s on 16 vCPUs (AMD EPYC).", "r²SCAN+U+rVV10 single point (18 atoms, 96 k-points, spin-polarised): 70 s on 16 vCPUs (Intel Xeon).", "Together these used 33 vCPU-minutes."]}}